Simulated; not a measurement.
{"formula": "CdBeS2", "space_group": "P-4m2", "property": "spin–orbit splittings at the band edges", "method": {"name": "r²SCAN with spin–orbit coupling", "program": "dft", "known_error": "In our tests on 11 semiconductors with no atom heavier than tellurium, r²SCAN's split-off energies were typically 5% under the measured ones (in Carrier and Wei, arXiv:cond-mat/0403409), while its gaps are usually too narrow, and its spin splittings have had only one test against measurement (Sakano et al., arXiv:1205.3005)."}, "notes": ["The bands, and so the gap, were made self-consistent with spin–orbit coupling, with no atom moved.", "The remaining notes are on the crystal's structure and ground state.", "The gap in r²SCAN is typically 20 to 30% too narrow, by our tests."], "structure": {"cell": {"a": 3.709, "c": 5.618}, "sites": [["Cd", "1a", 0, 0, 0], ["Be", "1c", 0.5, 0.5, 0.5], ["S", "2g", 0, 0.5, 0.3013]], "relaxed_in": "r²SCAN", "starting_structure": "a calculated one from the Open Quantum Materials Database"}, "values": {"r²SCAN_gap_without_the_coupling_eV": 2.68, "r²SCAN_gap_with_the_coupling_eV": 2.66, "valence_top_at": "Γ", "conduction_bottom_at": "Γ", "valence_spin_splitting_meV": 0, "valence_spin_splitting_coefficient_α_eV_Å": "under 0.05", "conduction_spin_splitting_meV": 0, "conduction_spin_splitting_coefficient_α_eV_Å": "under 0.05"}, "ground_state": {"method": "r²SCAN", "program": "dft", "energy_above_hull_meV_per_atom": 95, "magnetic_order": "none"}, "notes_on_the_results": {"notes": ["Without the coupling, neither edge is a threefold level that lies clear of the other bands, so no split-off energy is given.", "Spins at the valence edge: the band's two branches lie within 1 meV of each other. Near Γ they have no splitting that is linear in k, or one with a coefficient under 0.05 eV Å. The fit gives about 0.015, which is too small to be resolved here.", "Spins at the conduction edge: the band's two branches lie within 1 meV of each other. Near Γ they have no splitting that is linear in k, or one with a coefficient under 0.05 eV Å. The fit gives about 0.019, which is too small to be resolved here."]}, "run_times": {"this_property": ["r²SCAN+SOC single point with band energies (4 atoms, 108 k-points, with a search for the band edges over many further k-points): 14 s on 4 vCPUs (AMD EPYC)."]}}